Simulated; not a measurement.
{"series": "Permittivity and gap: perovskite BaZrO₃ with 1 Y for Zr and 1 M for Zr in 8 formula units, in the lowest arrangement found, stress-free", "what_changes": "M", "about": "These values are gathered from the members' own records, and the series may have further members that aren't given here. A pair of members is compared in the methods that have both. The methods disagree on it if two put it in opposite orders, each by more than any stated margin, and it's otherwise too close to tell if one is within that margin. Signs are counted likewise. A percentage is null where the mean size is within the margin. Agreement between methods doesn't show that they're right.", "quantities": [{"quantity": "1000 over the mean static permittivity", "methods_and_checks": ["DFT in VASP at 0 K, in small ordered cells, from structures that the learned potential PET-MAD proposed. Each functional has its own relaxations. A ferroelectric cell's permittivity is that of one frozen domain. So a dopant or strain that makes it more polar can lower it here, and yet raise it at room temperature, by bringing the Curie point nearer. No such permittivity has a check against measurements. Of the checks against measurements that bear on such cells, r²SCAN+rVV10 passed 2 and missed 1, as the members' records say. It missed the check of changes with doping and alloying. A doped cell is one arrangement in one shape of cell, either of which can decide the sign of a change."], "members": [{"member": "Nb", "note": "As the cell repeats, its added Nb and Y atoms form endless rows of sites under 4 Å apart.", "r²SCAN+rVV10": 10.6, "PBEsol": 8.7, "LDA": 14.1}, {"member": "Ta", "note": "As the cell repeats, its added Ta and Y atoms form endless rows of sites under 4 Å apart.", "r²SCAN+rVV10": 17.5, "PBEsol": 14.7, "LDA": 17.9}], "agreement": {"margin": 0.4, "all methods": {"on_each_member's_sign": {"agree": 2, "disagree": 0}, "on_each_pair's_order": {"agree": 1, "disagree": 0}}, "PBEsol against r²SCAN+rVV10": {"on_each_member's_sign": {"agree": 2, "disagree": 0}, "on_each_pair's_order": {"agree": 1, "disagree": 0}, "mean_difference": -2.35, "mean_absolute_difference_as_percent_of_the_mean_size": 16.7, "mean_absolute_difference_in_changes_between_members_as_percent_of_their_mean_size": 13.0}, "LDA against r²SCAN+rVV10": {"on_each_member's_sign": {"agree": 2, "disagree": 0}, "on_each_pair's_order": {"agree": 1, "disagree": 0}, "mean_difference": 1.95, "mean_absolute_difference_as_percent_of_the_mean_size": 13.9, "mean_absolute_difference_in_changes_between_members_as_percent_of_their_mean_size": 44.9}}}, {"quantity": "the permittivity between fields of ±1 MV/cm along the most polarisable axis", "methods_and_checks": ["DFT in VASP at 0 K, in small ordered cells, from structures that the learned potential PET-MAD proposed. Each functional has its own relaxations. For such cells it has no check against measurements. A doped cell is one arrangement in one shape of cell, either of which can decide the sign of a change."], "members": [{"member": "Nb", "note": "As the cell repeats, its added Nb and Y atoms form endless rows of sites under 4 Å apart.", "r²SCAN+rVV10": 79.6, "PBEsol": 92.0, "LDA": 73.4}, {"member": "Ta", "note": "As the cell repeats, its added Ta and Y atoms form endless rows of sites under 4 Å apart.", "r²SCAN+rVV10": 60.9, "PBEsol": 71.5, "LDA": 60.1}], "agreement": {"margin": 2.2, "all methods": {"on_each_member's_sign": {"agree": 2, "disagree": 0}, "on_each_pair's_order": {"agree": 1, "disagree": 0}}, "PBEsol against r²SCAN+rVV10": {"on_each_member's_sign": {"agree": 2, "disagree": 0}, "on_each_pair's_order": {"agree": 1, "disagree": 0}, "mean_difference": 11.5, "mean_absolute_difference_as_percent_of_the_mean_size": 16.4, "mean_absolute_difference_in_changes_between_members_as_percent_of_their_mean_size": 9.6}, "LDA against r²SCAN+rVV10": {"on_each_member's_sign": {"agree": 2, "disagree": 0}, "on_each_pair's_order": {"agree": 1, "disagree": 0}, "mean_difference": -3.5, "mean_absolute_difference_as_percent_of_the_mean_size": 5.0, "mean_absolute_difference_in_changes_between_members_as_percent_of_their_mean_size": 28.9}}}, {"quantity": "the gap, in eV", "methods_and_checks": ["DFT in VASP at 0 K, in small ordered cells, from structures that the learned potential PET-MAD proposed. Each functional has its own relaxations, but for the hybrids and any G₀W₀, which are on the r²SCAN+rVV10 structures. Of the checks against measurements that bear on such cells, HSE06 passed 1 and missed none, as the members' records say. A doped cell is one arrangement in one shape of cell, either of which can decide the sign of a change."], "members": [{"member": "Nb", "note": "As the cell repeats, its added Nb and Y atoms form endless rows of sites under 4 Å apart.", "r²SCAN+rVV10": 3.06, "PBEsol": 2.6, "LDA": 2.57, "HSE06": 4.1, "dielectric-dependent hybrid": 4.42}, {"member": "Ta", "note": "As the cell repeats, its added Ta and Y atoms form endless rows of sites under 4 Å apart.", "r²SCAN+rVV10": 3.37, "PBEsol": 2.85, "LDA": 2.81, "HSE06": 4.41, "dielectric-dependent hybrid": 4.75}], "agreement": {"margin": 0.02, "all methods": {"on_each_member's_sign": {"agree": 2, "disagree": 0}, "on_each_pair's_order": {"agree": 1, "disagree": 0}}, "PBEsol against r²SCAN+rVV10": {"on_each_member's_sign": {"agree": 2, "disagree": 0}, "on_each_pair's_order": {"agree": 1, "disagree": 0}, "mean_difference": -0.49, "mean_absolute_difference_as_percent_of_the_mean_size": 15.2, "mean_absolute_difference_in_changes_between_members_as_percent_of_their_mean_size": 19.4}, "LDA against r²SCAN+rVV10": {"on_each_member's_sign": {"agree": 2, "disagree": 0}, "on_each_pair's_order": {"agree": 1, "disagree": 0}, "mean_difference": -0.525, "mean_absolute_difference_as_percent_of_the_mean_size": 16.3, "mean_absolute_difference_in_changes_between_members_as_percent_of_their_mean_size": 22.6}, "HSE06 against r²SCAN+rVV10": {"on_each_member's_sign": {"agree": 2, "disagree": 0}, "on_each_pair's_order": {"agree": 1, "disagree": 0}, "mean_difference": 1.04, "mean_absolute_difference_as_percent_of_the_mean_size": 32.3, "mean_absolute_difference_in_changes_between_members_as_percent_of_their_mean_size": 0.0}, "dielectric-dependent hybrid against r²SCAN+rVV10": {"on_each_member's_sign": {"agree": 2, "disagree": 0}, "on_each_pair's_order": {"agree": 1, "disagree": 0}, "mean_difference": 1.37, "mean_absolute_difference_as_percent_of_the_mean_size": 42.6, "mean_absolute_difference_in_changes_between_members_as_percent_of_their_mean_size": 6.5}}}]}